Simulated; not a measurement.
{"formula": "ScCo4Zn8", "space_group": "I4/mmm", "property": "magnetocrystalline anisotropy and orbital moments", "method": {"name": "r²SCAN with spin–orbit coupling, in the projected form, by second variation, summed by tetrahedra, without the spins' canting", "program": "dft", "known_error": "On 20 ferromagnetic metals in our tests, given their measured structures and orders, it had the measured easy direction for 16 and the anisotropy constant within a factor of two for 10, but another order can reverse its sign. r²SCAN has no unique form for spins that can tilt. On 60 random magnets with small cells, in the DFT code but with smearing, older PAW data and coarser k-meshes, the spin–orbit part in its multicollinear form, which we trust less, differed from the projected form's by a median of 21%, and had the other sign for 6."}, "notes": ["The anisotropy field is 2K/M, the magnetic hardness is √(K/μ₀M²), and the bound on the energy product is for a coercivity as large as that field.", "The anisotropy is for 0 K, and includes the dipolar energy. We haven't tested the orbital moments against measurements.", "The remaining notes are on the crystal's structure and ground state.", "r²SCAN puts the magnetic metals Cr, Fe and Co too low in energy beside many of their compounds, so one that has been made can seem unstable, most of all where that element is among its competing phases.", "r²SCAN can give a metal moments that are too large, or that the real one lacks, and can choose the wrong order."], "caution": "Some of these results are doubtful; see the notes after them.", "structure": {"cell": {"a": 8.533, "c": 4.857}, "sites": [["Sc", "2a", 0, 0, 0], ["Co", "8f", 0.25, 0.25, 0.25], ["Zn", "8i", 0.3352, 0, 0], ["Zn", "8j", 0.2789, 0.5, 0]], "relaxed_in": "r²SCAN", "starting_structure": "a calculated one from the Alexandria database"}, "values": {"anisotropy_constant_MJ_per_m3": 0.15, "anisotropy_energy_meV_per_magnetic_atom": 0.04, "easy_axis": "c", "direction_is_clear_of_the_k_point_error": true, "anisotropy_field_T": 0.96, "magnetic_hardness_parameter": 1.13, "bound_on_the_energy_product_kJ_per_m3": 29, "spin_magnetisation_T": 0.38, "orbital_moments_μB": {"spins along c": {"Sc": 0.012, "Co": 0.064}, "spins along a": {"Sc": 0.001, "Co": 0.073}}}, "ground_state": {"method": "r²SCAN", "program": "dft", "energy_above_hull_meV_per_atom": 8, "magnetic_order": "ferromagnetic"}, "notes_on_the_results": {"notes": ["Spin–orbit coupling is added to the collinear state by second variation. In r²SCAN the spin moments within atomic spheres are Sc 0.04, Co 1.53 μB.", "The easy axis is c. Spins at right angles to it, along a, cost 0.040 meV per magnetic atom more, so K = 0.145 MJ/m³, to within about 0.009 from the k-points and how they are summed.", "In meV per magnetic atom, the energy along a less that along c is made of +0.0153 from spin–orbit coupling in second variation with smearing, +0.0048 from removing the smearing and +0.0200 from the dipolar fields between the atoms (without a sample's shape). Half the change in each element's spin–orbit energy is Sc −0.0016, Co −0.0365, Zn +0.0501. That splits what two elements cause together equally between them, and would add up to the first part if second order were exact.", "Orbital moments are means over a site's atoms, projected on orthogonalised (Löwdin) atomic orbitals, in second variation, and positive where parallel to the atom's spin.", "The elements' parts nearly cancel, so second variation may be far off a self-consistent result.", "The dipolar part is summed over the spin density of the run without spin–orbit coupling. It leaves out each atom's field on itself, taking an atom to be all the points that lie nearest to it. With touching spheres as the atoms, it would be +0.0196 meV per magnetic atom, in place of +0.0200.", "In its projected form, r²SCAN sees the spin density only along the direction that is being tested, so a tilt of the spins away from that direction has no exchange field. Symmetry lets the spins cant when they lie along some of these directions. The projected form leaves out the energy of that canting, which can exceed the whole anisotropy, and reverse its sign.", "The finest k-mesh has 2,880 points. The directions' energies are summed on it by tetrahedra, which have no smearing but converge more slowly with the k-mesh. The density, the spin and orbital moments and the elements' shares have a Gaussian smearing of 0.1 eV. The PAW data and the cutoff, of 561 eV, are the defaults of the DFT code."]}, "run_times": {"this_property": ["r²SCAN single point (13 atoms, 360 k-points, spin-polarised): 49 s on 4 vCPUs (Intel Xeon).", "NumPy and SciPy, dipolar sum over the spin density: 12 s on 4 vCPUs (Intel Xeon).", "r²SCAN single point with force-theorem magnetic anisotropy, continued from the converged state (13 atoms, 360 k-points, 2,880-point k-mesh for the non-self-consistent bands, spin-polarised): 7.7 min on 4 vCPUs (Intel Xeon).", "Together these used 35 vCPU-minutes."]}}